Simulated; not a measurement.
{"formula": "TaPd2Pt", "space_group": "I-4m2", "property": "electric field gradients and quadrupole couplings", "method": {"name": "r²SCAN", "program": "our DFT code", "known_error": "These runs use's own PAW data, which differ from the ground state's."}, "notes": ["The gradients are for atoms at rest. Vzz is the tensor's principal value of largest size. A coupling is the size of eQVzz/h, for the isotope's tabulated quadrupole moment Q (Stone, IAEA, INDC(NDS)-0833, 2021). A site's number counts its element's sites in the structure's order.", "Spin–orbit coupling is left out, which can move the gradients at and beside Ta and Pt. In our tests it moved some heavy elements' by next to nothing, and Bi's in Bi₂Se₃ by over half.", "We haven't compared a gradient at Pt with measurement, so the known error doesn't cover it."], "caution": "Some of these results are doubtful; see the notes after them.", "structure": {"cell": {"a": 3.926, "c": 7.94}, "sites": [["Ta", "2a", 0, 0, 0], ["Pd", "2b", 0, 0, 0.5], ["Pd", "2c", 0, 0.5, 0.25], ["Pt", "2d", 0, 0.5, 0.75]], "relaxed_in": "r²SCAN", "starting_structure": "a guess, made by putting other elements into another crystal's structure, and relaxing or resizing it with learned potentials"}, "values": {"sites": {"Ta": {"Vzz_1e21_V_per_m2": -7.24, "asymmetry": 0.0, "isotope": "181Ta", "quadrupole_coupling_size_MHz": 555, "highest_NQR_line_MHz": 119}, "Pd1": {"Vzz_1e21_V_per_m2": -10.2, "asymmetry": 0.0, "isotope": "105Pd", "quadrupole_coupling_size_MHz": 163, "highest_NQR_line_MHz": 48.8}, "Pd2": {"Vzz_1e21_V_per_m2": 1.05, "asymmetry": 0.0, "isotope": "105Pd", "quadrupole_coupling_size_MHz": 16.8, "highest_NQR_line_MHz": 5.04}, "Pt": {"Vzz_1e21_V_per_m2": -2.12, "asymmetry": 0.0, "Vzz_axis": "along c"}}}, "ground_state": {"method": "r²SCAN", "program": "our DFT code", "energy_above_hull_meV_per_atom": 0, "magnetic_order": "none"}, "notes_on_the_results": {"notes": ["By Löwdin's projections in our DFT code, Pt's d orbitals hold 8.92 electrons, and dxy + dx²−y² − (dxz + dyz)/2 − dz² is +0.05, with z along the axis of Vzz. These counts move charge from anions to cations, so they compare only between sites with like neighbours, and to about 0.03 electron. A positive imbalance makes Vzz more positive, but uneven p orbitals, which aren't counted, often outweigh it.", "The gradient at Pd1, Pd2 and Pt is what is left of large parts that cancel. In our repeats of gradients over 0.3 × 10²¹ V/m² that passed our other checks, our DFT code's and VASP's sizes differed by over a quarter at 3 of 36 sites of Pd.", "At Ta, Pd1 and Pd2, a coarser mesh of k-points may change the gradient by up to a quarter, or by 0.04 × 10²¹ V/m² where it is small."]}, "run_times": {"this_property": ["Our DFT code, r²SCAN single point with electric field gradients (4 atoms, 16,000 k-points): 4.5 min on 4 vCPUs (Intel Xeon).", "Our DFT code, r²SCAN single point with electric field gradients on a coarser k-mesh as a check (4 atoms, 6,615 k-points): 2.3 min on 4 vCPUs (Intel Xeon).", "Our DFT code, r²SCAN single point (4 atoms, 3,456 k-points): 35 s on 4 vCPUs (AMD EPYC).", "Together these used 29 vCPU-minutes."]}}